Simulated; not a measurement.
{"material": "amorphous B₅₅Si₂₄Y₂₁ oxide", "nominal_atomic_percent": {"B": 20.99, "O": 61.83, "Si": 9.16, "Y": 8.02}, "how_its_cells_were_made": "The learned potential PET-MAD-S 1.6 cooled 6 melts of about 99 atoms (starting temperature 3600 to 4300 K) at 98 to 120 K/ps, with its pressure corrected to DFT's, to 45% of their starting temperature, and then to 300 K in a few ps. VASP, in r²SCAN+rVV10 without spin, then relaxed each glass's atoms and volume at 0 K. Springs kept the hot anions from pairing. So fast a quench leaves more disorder than a real glass has, and the composition may really crystallise or unmix.", "caution": "Some of these results are doubtful; see the notes after them.", "cell": "Number 6 of 6. One cell's values scatter about the glass's.", "atoms_in_the_cell": {"B": 20, "O": 60, "Si": 9, "Y": 8}, "structure": {"method": "A learned potential's quench, last relaxed in r²SCAN+rVV10 by our DFT code.", "cubic_cell_side_angstrom": 10.624, "positions_angstrom": {"B": [[5.23, 2.39, 9.2], [0.9, 7.14, 6.37], [1.48, 9.28, 10.33], [4.16, 6.64, 10.34], [1.81, 5.94, 10.42], [8.89, 5.48, 2.24], [1.51, 1.74, 5.37], [3.61, 1.09, 3.17], [5.97, 8.32, 10.29], [1.23, 0.78, 3.18], [8.58, 3.08, 8.94], [8.09, 0.69, 5.31], [5.7, 0.09, 9.8], [3.35, 0.03, 10.24], [4.87, 4.75, 6.35], [7.37, 3.73, 4.42], [4.99, 4.36, 0.19], [5.39, 10.24, 3.06], [8.06, 7.18, 0.59], [0.8, 5.45, 8.1]], "O": [[6.9, 6.69, 8.16], [4.01, 3.9, 5.77], [6.75, 7.63, 0.54], [4.74, 6.1, 6.19], [2.03, 3.22, 10.5], [8.07, 4.33, 8.68], [0.91, 2.91, 5.19], [2.95, 0.52, 9.04], [6.37, 9.52, 9.7], [4.36, 1.94, 3.9], [0.32, 6.75, 5.1], [4.68, 7.87, 10.08], [10.55, 3.01, 1.47], [1.98, 4.26, 2.52], [6.3, 8.18, 6.1], [6.01, 1.2, 9.07], [8.28, 1.79, 2.01], [4.63, 0.12, 0.05], [4.79, 5.48, 9.99], [0.84, 5.45, 0.67], [4.65, 10.31, 6.59], [8.78, 8.26, 6.71], [5.53, 3.21, 10.23], [0.64, 4.2, 7.66], [0.35, 0.31, 2.27], [4.29, 2.64, 8.25], [8.49, 6.73, 1.85], [9.17, 0.4, 6.16], [9.84, 5.33, 3.22], [9.18, 10.33, 8.75], [2.34, 1.44, 2.76], [8.79, 2.67, 10.22], [8.77, 9.78, 1.67], [4.75, 4.41, 1.48], [6.95, 1.27, 5.6], [3.08, 6.19, 4.04], [2.57, 1.45, 6.2], [8.93, 2.31, 7.88], [2.89, 6.59, 0.32], [0.13, 8.46, 2.97], [0.6, 0.96, 7.7], [2.22, 6.61, 6.56], [1.03, 0.58, 4.55], [8.32, 4.39, 1.6], [3.72, 8.36, 5.42], [8.52, 3.37, 4.79], [8.88, 7.19, 10.17], [8.4, 0.07, 4.05], [0.84, 8.61, 6.51], [6.37, 0.07, 2.23], [7.96, 5.78, 6.27], [6.22, 4.12, 4.11], [1.69, 5.81, 9.09], [4.06, 10.48, 2.81], [2.44, 9.96, 0.39], [0.08, 6.48, 7.48], [1.52, 8.87, 9.06], [5.75, 9.57, 4.17], [0.3, 8.96, 0.39], [5.96, 4.27, 7.08]], "Si": [[7.94, 0.3, 2.47], [10.37, 9.51, 1.81], [9.61, 0.83, 7.73], [5.14, 9.16, 5.6], [7.19, 5.16, 7.65], [8.97, 2.98, 1.17], [3.42, 6.76, 5.51], [7.48, 7.35, 6.76], [1.27, 3.83, 1.13]], "Y": [[2.08, 2.56, 8.43], [10.01, 9.09, 5.02], [1.12, 6.39, 2.95], [4.01, 4.13, 3.41], [2.39, 10.02, 7.26], [4.93, 1.87, 6.16], [9.92, 8.35, 8.76], [10.18, 4.57, 5.52]]}}, "density": {"method": "The volume that VASP's r²SCAN+rVV10 gave after the learned potential's quench.", "known_error": "It was 4% from the measured density (root mean square) in 45 oxide glasses and dense films.", "g_per_cm3": 2.96}, "thermal_conductivity": {"method": "Calculated by the harmonic theory of Allen and Feldman, in r²SCAN+rVV10 without spin, by our plane-wave PAW DFT code. That relaxed the cell's atoms again at its volume, to 0.003 eV/Å, and found its force constants by perturbation theory, at 500 eV and Γ. They were interpolated to 4×4×4 wavevectors, with the long-ranged forces of the Born charges. A mode's diffusivity sums its couplings to the others by the heat flux, and we gave that sum's delta function a Gaussian's standard deviation of 1.6 meV, which is four spacings of the lower half of the modes. The modes have Bose–Einstein statistics, and the structure is frozen at every temperature. Anharmonicity, the long free paths of sound waves, any electrons' heat and a film's interfaces are left out.", "known_error": "It usually reads low, and it failed its check on films. For about 55 bulk oxide glasses at room temperature, it gave a median 0.8 of the measured value, and 0.65 to 1.1 for eight in ten. About a quarter of those were measured as diffusivities, which we multiplied by our own heat capacities. For 19 oxide and nitride films the median was 0.8 too, but that range was 0.5 to 1.6, and it predicted the changes between one laboratory's films no better than assuming none. In–Zn and In–Ga–Zn oxides read 0.45 to 0.75, and no oxide of Hf or Zr could be checked. Other temperatures are nearly unchecked, and the cold values can be much lower still, as Si₃N₄'s was at 100 K.", "at_300_k_w_per_m_k": 0.638, "along_x_y_and_z_at_300_k_w_per_m_k": [0.628, 0.724, 0.562], "by_temperature_w_per_m_k": {"100 K": 0.36, "150 K": 0.467, "200 K": 0.54, "250 K": 0.595, "300 K": 0.638, "400 K": 0.703, "500 K": 0.748, "600 K": 0.78}}, "dielectric_response": {"method": "Perturbation theory in r²SCAN+rVV10 by our DFT code, on a shifted 2×2×2 mesh, with the ions' part from the harmonic modes at Γ. One soft mode can dominate that part in a cell.", "known_error": "These weren't themselves checked against measurements. In 356 oxide cells both constants were a median 2% above those of a method in VASP, whose static constant erred by about 25% against measured oxides. That one was 1.6 to 1.8 times too high for five of nine films with much La or Zr, and only 0.4 to 0.6 of the four highest measured constants, those of Nb₂O₅, SrTa₂O₆, LaLuO₃ and a bismuth borate.", "electronic_dielectric_constant": 2.65, "static_dielectric_constant": 6.66, "mean_born_charges_e": {"B": 2.26, "O": -1.73, "Si": 3.29, "Y": 3.64}}, "notes_on_the_results": {"caution": ["In this cell, as last relaxed in r²SCAN+rVV10 by our DFT code, boron has only two neighbours within 2 Å at 1 of 20 sites. The learned potential's fast quench often leaves such atoms, which a real glass needn't have. In r²SCAN+rVV10, cells with them typically have a harmonic mode at 1,800 to 2,100 cm⁻¹, which cells without them lack."]}, "run_times": ["r²SCAN+rVV10 relaxation, perturbation theory with a field and Allen–Feldman sums in our DFT code (97 atoms): 369 s on 16 vCPUs (AMD EPYC)."]}